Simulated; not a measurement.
{"formula": "Mo2TeS3", "space_group": "P3m1", "property": "effective masses", "method": {"name": "r²SCAN+rVV10 without spin–orbit coupling or phonons, as the bare bands' conductivity masses, averaged over each edge's carriers at 300 K", "program": "The DFT code and BoltzTraP2 26.3.1"}, "notes": ["A carrier's mass is the harmonic mean over directions.", "The distance to the next band is the least at one k-point, among the states within 0.1 eV of the edge.", "Values are capped at 50 mₑ. A heavier mass is only rough, and the interpolation's noise can make it far too light."], "caution": "Some of these results are doubtful; see the notes after them.", "structure": {"cell": {"a": 3.259, "c": 12.854}, "sites": [["Mo", "1a", 0, 0, 0], ["Mo", "1b", "1/3", "2/3", 0.4737], ["Te", "1a", 0, 0, 0.624], ["S", "1a", 0, 0, 0.3572], ["S", "1b", "1/3", "2/3", 0.1192], ["S", "1b", "1/3", "2/3", 0.8811]], "relaxed_in": "r²SCAN+rVV10", "starting_structure": "a calculated one from the Materials Project"}, "values": {"electron_mass_mₑ": 0.62, "electron_masses_by_direction_mₑ": {"in the ab plane": 0.42, "along c": "over 50"}, "electron_density_of_states_mass_mₑ": 1.9, "effective_density_of_conduction_states_at_300_K_per_cm3": 6.7e+19, "conduction_bottom_at": "K", "distance_to_the_next_conduction_band_eV": 0.85, "hole_mass_mₑ": 1.2, "hole_masses_by_direction_mₑ": {"in the ab plane": 0.83, "along c": 13}, "hole_density_of_states_mass_mₑ": 1.4, "effective_density_of_valence_states_at_300_K_per_cm3": 4.1e+19, "valence_top_at": "Γ", "distance_to_the_next_valence_band_eV": 0.69}, "ground_state": {"method": "r²SCAN+rVV10", "program": "dft", "energy_above_hull_meV_per_atom": 55, "magnetic_order": "none"}, "notes_on_the_results": {"notes": ["Electrons, whose edge lies at K: 0.42 mₑ in the ab plane and 62000 along c, with a harmonic mean of 0.62. Their density-of-states mass, with all bands and valleys, is 1.93 mₑ. At the edge's own wavevector, the next band lies 0.94 eV higher. Among the states within 0.1 eV of the edge, that vertical distance falls to about 0.85 eV.", "The gap of these bands, 0.27 eV, is well under HSE06's with spin–orbit coupling, 0.56, so their edges may be other states than the real ones, or have other shapes.", "The remaining notes are on the crystal's structure and ground state.", "Learned potentials relaxed some other structures of this formula and put them higher, and DFT didn't calculate them, so one may still be lower.", "In r²SCAN+rVV10, a gap as narrow as this crystal's is often half the real one, or less."], "on_the_method": {"known_error": "These bands' gap is far from HSE06's, which our tests don't cover, and a light band's mass can then be off by a factor of two or more."}}, "run_times": {"this_property": ["r²SCAN+rVV10 single point with band energies, 4 runs (6 atoms, 225 k-points): from 8 s (bands at 1 k-point) to 27 s (bands at 155 k-points) on 4 vCPUs (AMD EPYC), summing to 74 s.", "r²SCAN+rVV10 single point with band energies, 2 runs (6 atoms, 225 k-points, bands at 320 k-points): 12 to 16 s each on 16 vCPUs (AMD EPYC).", "BoltzTraP2, band interpolation and Boltzmann transport (6 atoms, 2 bands, 327 irreducible k-points): 10 s on 4 vCPUs (AMD EPYC).", "Together these used 13 vCPU-minutes."]}}